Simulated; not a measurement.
{"formula": "AlI4", "space_group": "P-1", "property": "Bader charges", "method": {"name": "r²SCAN+rVV10, with Bader's analysis of the density", "program": "our DFT code", "known_error": "In our tests on over 100 crystals, our DFT code's and VASP's mean charges of an element differed by 0.01 e in the median, and by about 0.3 e at most, in perchlorates, where our DFT code's match a calculation with all the electrons."}, "notes": ["Sites are numbered by element in the order of the structure's list, and are given only where an element's atoms differ by 0.05 e or more.", "A Bader charge is not an oxidation state: in a salt it's usually smaller, and in an alloy it also counts how the atoms share the space.", "Our own script averages the atoms' charges, and gives any maximum of the density on a bond between two like atoms of a non-metal or metalloid to those atoms.", "The values leave out spin–orbit coupling.", "The remaining notes are on the crystal's structure and ground state.", "In a crystal of molecules, the gap in r²SCAN+rVV10 was typically 35 to 45% narrower than by G₀W₀ in our tests.", "With spin–orbit coupling a gap in r²SCAN+rVV10 is usually too narrow, so it needn't be nearer the real one than the gap without."], "caution": "The crystal's structure or ground state is in some doubt; see the notes after the results.", "values": {"mean_charges_e": {"Al": 2.17, "I": -0.54}, "charges_of_unlike_sites_e": {"I1": -0.71, "I2": -0.66, "I3": -0.07, "I4": -0.74}, "mean_basin_volumes_Å3": {"Al": 7.0, "I": 51.4}}, "structure": {"cell": {"a": 7.47, "b": 8.16, "c": 7.683, "alpha": 86.31, "beta": 92.7, "gamma": 67.42}, "sites": [["Al", "2i", 0.2594, 0.1232, 0.539], ["I", "2i", 0.1322, 0.092, 0.825], ["I", "2i", 0.0312, 0.3327, 0.2998], ["I", "2i", 0.3746, 0.4429, 1.0852], ["I", "2i", 0.5766, 0.1884, 0.5944]], "relaxed_in": "r²SCAN+rVV10", "starting_structure": "a calculated one from the Open Quantum Materials Database"}, "ground_state": {"method": "r²SCAN+rVV10", "program": "our DFT code", "energy_above_hull_meV_per_atom": 24, "magnetic_order": "none"}, "notes_on_the_results": {"notes": ["The remaining notes are on the crystal's structure and ground state.", "The crystal's relaxation moved far from the starting structure."]}, "run_times": {"this_property": ["Our DFT code, r²SCAN+rVV10 single point with Bader charges (10 atoms, 100 k-points): 28 s on 16 vCPUs (Intel Xeon)."]}}